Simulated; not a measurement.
{"material": "amorphous As₃₁Ag₁₁S₅₈", "nominal_atomic_percent": {"Ag": 11.0, "As": 31.0, "S": 58.0}, "how_its_cells_were_made": "The learned potential PET-MAD-S 1.6 cooled 6 melts of about 100 atoms (starting temperature 1100 to 1200 K) at 12 to 14 K/ps, under 1 GPa and with its pressure corrected to DFT's, to 45% of their starting temperature, and then to 300 K in a few ps. VASP, in r²SCAN+rVV10 without spin, then relaxed each glass's atoms and volume at 0 K. The melts were cooled under a load, which was chosen to bring six trial glasses near their measured densities. So fast a quench leaves more disorder than a real glass has, and the composition may really crystallise or unmix.", "cells": 6, "density": {"method": "The volume that VASP's r²SCAN+rVV10 gave after the learned potential's quench.", "known_error": "It was about 4% under the measured density in 32 chalcogenide glasses and films.", "g_per_cm3": 3.72}, "thermal_conductivity": {"method": "Calculated by the harmonic theory of Allen and Feldman, in r²SCAN+rVV10 without spin, by our plane-wave PAW DFT code. That relaxed each cell's atoms again at its volume, to 0.003 eV/Å, and found its force constants by perturbation theory, at 420 eV and Γ. They were interpolated to 4×4×4 wavevectors, with the long-ranged forces of the Born charges. Those forces are left out in cells 1, 2, 3, 4 and 6, where the filled and empty levels at that k-point, which may be a defect's, lie within 0.5 eV, and the levels there are smeared by 0.05 eV. A mode's diffusivity sums its couplings to the others by the heat flux, and we gave that sum's delta function a Gaussian's standard deviation of 0.53 to 0.55 meV, which is four spacings of the lower half of the modes. The modes have Bose–Einstein statistics, and the structure is frozen at every temperature. Anharmonicity, the long free paths of sound waves, any electrons' heat and a film's interfaces are left out.", "known_error": "It usually reads low, and it failed its check on changes. For about 35 chalcogenide glasses and films at room temperature, it gave a median of about 0.75 of the measured value, and 0.6 to 1.15 for eight in ten. Most bulk selenides read about 0.7, as did Ge₂Sb₂Te₅, the best-measured film, while one laboratory's films and two Te-rich glasses mostly read high. It followed the changes among bulk Ge–Ga–Se glasses, but among like tellurides it did worse than assuming none. Other temperatures are unchecked, and many such glasses soften or crystallise below 600 K.", "numerical_tests": "In tests on about ten chalcogenide cells, another k-point moved the value at 300 K by up to 4%, and the recommended 500 eV by about 1% at most. Leaving out the Born charges' forces lowered it by 2 to 6%. VASP's force constants, with our own sum, gave 7% more in one cell. Twice the atoms moved GeSe₂'s by −1 ± 3%.", "cautions": ["Some of these results are doubtful; see the notes after them."], "at_300_k_w_per_m_k": 0.199, "its_standard_error_over_the_cells": 0.006, "by_cell_at_300_k_w_per_m_k": {"1": 0.205, "2": 0.214, "3": 0.184, "4": 0.214, "5": 0.196, "6": 0.18}, "thermal_diffusivity_at_300_k_mm2_per_s": 0.126, "by_temperature_w_per_m_k": {"100 K": 0.167, "150 K": 0.184, "200 K": 0.192, "250 K": 0.196, "300 K": 0.199, "400 K": 0.202, "500 K": 0.203, "600 K": 0.204}, "notes_on_the_results": {"cautions": ["In cells 1 and 5, some interpolated modes away from Γ are imaginary, and are left out."]}}, "minimum_thermal_conductivity": {"method": "Cahill and Pohl's formula, for comparison, with the speeds of sound from Voigt's averages of VASP's r²SCAN+rVV10 elastic constants. For those a learned potential proposed how the ions follow a strain.", "known_error": "It reads high. For about 35 chalcogenides, the value at 300 K was a median 1.3 times the measured one, and 1.1 to 2.1 for eight in ten. Such cells' Young's moduli average about 14% under the measured ones, so the speeds are probably a little low.", "longitudinal_and_transverse_speeds_km_per_s": [2.93, 1.56], "at_300_k_w_per_m_k": 0.39, "at_high_temperature_w_per_m_k": 0.4}, "thermodynamics": {"method": "Our harmonic sums over the same r²SCAN+rVV10 modes of our DFT code, at constant volume.", "known_error": "They weren't checked against measurements. They leave out anharmonicity, expansion, the glass transition and the configurational entropy.", "heat_capacity_j_per_g_k": {"100 K": 0.272, "150 K": 0.344, "200 K": 0.385, "250 K": 0.409, "300 K": 0.424, "400 K": 0.441, "500 K": 0.449, "600 K": 0.454}, "vibrational_entropy_at_300_k_j_per_k_and_mole_of_atoms": 35.4, "zero_point_energy_mev_per_atom": 35.3}, "vibrations": {"method": "Our sums over the same harmonic r²SCAN+rVV10 modes and Allen–Feldman diffusivities of our DFT code, with the cells pooled. A participation ratio is 1 where all atoms share a mode's energy equally.", "known_error": "They weren't checked against measurements. In four cells of various glasses, VASP's wavenumbers agreed within about 5 cm⁻¹ (root mean square). So small a cell describes the lowest band poorly, and overstates a localised mode's participation ratio.", "columns": ["per cent of the modes", "their mean diffusivity in mm²/s", "per cent of the conductivity at 300 K", "their mean participation ratio at Γ", "per cent of the infrared intensity at Γ, by the Born charges of cell 5"], "by_wavenumber_per_cm": {"0 to 50": [12.4, 0.312, 33.5, 0.26, 0.8], "50 to 100": [19.1, 0.2, 33.0, 0.4, 3.2], "100 to 150": [15.4, 0.131, 17.0, 0.36, 5.0], "150 to 200": [11.8, 0.064, 6.2, 0.25, 7.9], "200 to 250": [7.0, 0.03, 1.7, 0.1, 5.8], "250 to 300": [8.5, 0.04, 2.5, 0.11, 30.1], "300 to 350": [12.8, 0.044, 4.0, 0.17, 31.1], "350 to 400": [10.3, 0.03, 2.1, 0.12, 13.0], "400 to 450": [0.9, 0.005, 0.0, 0.03, 2.2], "450 to 500": [1.6, 0.001, 0.0, 0.02, 0.3], "500 to 550": [0.3, 0.001, 0.0, 0.02, 0.5]}}, "run_times": ["r²SCAN+rVV10 relaxation, perturbation theory and Allen–Feldman sums in our DFT code, 5 runs (100 atoms): 537 to 843 s each on 16 vCPUs (AMD EPYC).", "r²SCAN+rVV10 relaxation, perturbation theory with a field and Allen–Feldman sums in our DFT code (100 atoms): 973 s on 16 vCPUs (AMD EPYC)."]}